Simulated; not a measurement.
{"formula": "CdSiAs2", "space_group": "I-42d", "property": "point defect", "of": {"defect": "C on As's site"}, "method": {"name": "r²SCAN supercell at one k-point, searched from several starting structures in PBEsol, corrected for its size, and set against HSE06's band edges", "program": "VASP 6.6.1, with our DFT code for the band edges and the permittivity, and pydefect 0.10.1 for the correction", "known_error": "Twenty-four acceptors' levels were 0.26 eV from measured ones on average, and mostly too deep; formation energies were 0.5 eV off for Schottky and Frenkel pairs, nearly all in halides, and a like calculation of neutral oxygen vacancies was 0.8 eV off."}, "notes": ["Charges from +1 to −1 were calculated, in a supercell of 48 atoms whose images lie 10.8 Å apart. There, at one mean-value k-point, away from Γ, VASP relaxed eight defect structures with PBEsol, and then, with r²SCAN, the best at each charge that the defect held. A relaxation stops, often at its first step in the second functional, once it is predicted to gain under 4 meV more in the first or 8 meV in the second, and that gain is counted. One that runs out of steps may have up to 50 meV left. The size correction (after Kumagai and Oba) uses a static permittivity of 13.5 to 14.1 by axis.", "Only the nearest neighbours are listed, so longer bonds may be left out."], "caution": "Some of these results are doubtful; see the notes after them.", "structure": {"cell": {"a": 5.918, "c": 10.937}, "sites": [["Cd", "4a", 0, 0, 0], ["Si", "4b", 0, 0, 0.5], ["As", "8d", 0.2905, 0.25, 0.125]], "relaxed_in": "r²SCAN", "starting_structure": "a calculated one from the Materials Project"}, "values": {"host_band_gap_eV": 1.43, "stable_charges": [0, -1], "transition_levels": [{"charges": "0/-1", "above_valence_band_eV": 0.02, "below_conduction_band_eV": 1.41, "kind": "shallow acceptor"}], "formation_energy_with_fermi_level_at_valence_band_top_eV": {"0": 2.79, "-1": 2.81}, "formation_energy_with_fermi_level_in_mid_gap_eV": 2.1, "growth_for_these_energies": {"favours_the_defect": "most", "chemical_potentials_from_elements_at_0_K_eV": {"C": -0.23, "As": -0.11}, "in_equilibrium_with": ["solid Cd₃As₂ from the Materials Project", "solid CdAs₂ from the Materials Project", "solid SiC from the Materials Project"]}}, "ground_state": {"method": "r²SCAN", "program": "our DFT code", "energy_above_hull_meV_per_atom": 0, "magnetic_order": "none"}, "notes_on_the_results": {"notes": ["Aligned by the mean electrostatic potential, HSE06's valence-band top lies 0.20 eV below r²SCAN's, and its conduction-band bottom 0.14 eV above r²SCAN's, whose gap is 1.09 eV with the supercell's settings. Unless it is said below, a deep level stays put while those edges move, so its depth changes by that edge's shift.", "The level (0/−1) is shallow: no deeper state of its hole was found by a search that began in PBEsol, and a hydrogen-like model with a calculated band mass of 0.27 free-electron masses binds it by roughly 0.019 eV.", "At a charge of −1, it has 2 Si at 1.85 Å and 2 Cd at 2.32 Å, where As had 2 Si at 2.37 Å and 2 Cd at 2.65 Å.", "With the Fermi level at the valence-band top, the formation energy is 4.10 eV at a charge of +1. By these runs that charge is never stable, and in a larger cell the defect may not keep it.", "The remaining notes are on the crystal's structure and ground state.", "At its size, the gap in r²SCAN is typically 20 to 40% too narrow, by our tests, and can be under half the real one."]}, "run_times": {"this_property": ["Our DFT code, r²SCAN single point (8 atoms, 75 k-points): 4 s on 4 vCPUs (AMD EPYC).", "Our DFT code, HSE06 single point with band energies (8 atoms, 75 k-points, bands at 4 k-points): 55 s on 16 vCPUs (Intel Xeon).", "Our DFT code, r²SCAN single point with band energies (8 atoms, 5×5×5 k-mesh, bands at 4 k-points): 9 s on 4 vCPUs (AMD EPYC).", "Our DFT code, r²SCAN DFPT Γ-point phonons, permittivity and Born charges with their ground state (8 atoms, 147 k-points, 147-point k-mesh for the density and further k-points of its own for the field's response): 3.1 min on 4 vCPUs (Intel Xeon 6975P-C).", "pydefect, finite-size charge corrections, 7 runs: 2 s each on 4 vCPUs (Intel Xeon), summing to 14 s.", "Its runs, timed or not, include those on the perfect crystal, and any on an element, but not those behind its hull of competing phases."]}}